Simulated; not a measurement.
{"formula": "C14H10F6N2", "space_group": "P-1", "property": "Bader charges", "method": {"name": "r²SCAN+rVV10, with Bader's analysis of the density", "program": "our DFT code", "known_error": "In our tests on over 100 crystals, our DFT code's and VASP's mean charges of an element differed by 0.01 e in the median, and by about 0.3 e at most, in perchlorates, where our DFT code's match a calculation with all the electrons."}, "notes": ["Sites are numbered by element in the order of the structure's list, and are given only where an element's atoms differ by 0.05 e or more.", "A Bader charge is not an oxidation state: in a salt it's usually smaller, and in an alloy it also counts how the atoms share the space.", "Our own script averages the atoms' charges, and gives any maximum of the density on a bond between two like atoms of a non-metal or metalloid to those atoms.", "The remaining notes are on the crystal's structure and ground state.", "In a crystal of molecules, the gap in r²SCAN+rVV10 was typically 35 to 45% narrower than by G₀W₀ in our tests."], "values": {"mean_charges_e": {"C": 0.42, "H": 0.05, "N": -1.22, "F": -0.67}, "charges_of_unlike_sites_e": {"C1": 0.99, "C2": 1.91, "C3": 0.03, "C4": 0.01, "C5": -0.01, "C6": 0.19, "C7": 0.05, "C8": -0.03, "C9": -0.06, "C10": 0.01, "C11": -0.05, "C12": 0.99, "C13": -0.01, "C14": 1.91, "H1": 0.04, "H2": 0.08, "H3": 0.1, "H4": 0.02, "H5": 0.03, "H6": 0.09, "H7": 0.02, "H8": 0.09, "H9": 0.04, "H10": 0.03}, "mean_basin_volumes_Å3": {"C": 8.0, "H": 6.6, "N": 21.8, "F": 14.3}}, "structure": {"cell": {"a": 6.441, "b": 9.035, "c": 11.93, "alpha": 84.59, "beta": 78.91, "gamma": 72.32}, "sites": [["C", "2i", 0.0113, 0.4933, 0.3613], ["C", "2i", 0.027, 0.3629, 0.1506], ["C", "2i", 0.0678, 0.2027, 0.4142], ["C", "2i", 0.0645, 0.1357, 0.3001], ["C", "2i", 0.1039, 0.8928, 0.1301], ["C", "2i", 0.1637, 0.3372, 0.3468], ["C", "2i", 0.1748, 0.2579, 0.2308], ["C", "2i", 0.2036, 0.9677, 0.3041], ["C", "2i", 0.2283, 0.0753, 0.4692], ["C", "2i", 0.2282, 0.8605, 0.2276], ["C", "2i", 0.3005, 0.9473, 0.4069], ["C", "2i", 0.3711, 0.3417, 0.3756], ["C", "2i", 0.3879, 0.7014, 0.2311], ["C", "2i", 0.4109, 0.1946, 0.1647], ["H", "2i", 0.0033, 0.1829, 0.8604], ["H", "2i", 0.0997, 0.8469, 0.7193], ["H", "2i", 0.0903, 0.7465, 0.5315], ["H", "2i", 0.002, 0.0127, 0.1232], ["H", "2i", 0.2175, 0.8648, 0.049], ["H", "2i", 0.2719, 0.0874, 0.5502], ["H", "2i", 0.3146, 0.6142, 0.2122], ["H", "2i", 0.4133, 0.8391, 0.432], ["H", "2i", 0.4486, 0.6684, 0.3116], ["H", "2i", 0.4683, 0.3051, 0.8366], ["N", "2i", 0.1076, 0.383, 0.6239], ["N", "2i", 0.4689, 0.6541, 0.5968], ["F", "2i", 0.024, 0.2839, 0.0616], ["F", "2i", 0.0941, 0.4873, 0.1093], ["F", "2i", 0.1818, 0.5847, 0.7955], ["F", "2i", 0.4162, 0.1097, 0.0778], ["F", "2i", 0.4505, 0.8955, 0.769], ["F", "2i", 0.4958, 0.3111, 0.1212]], "relaxed_in": "r²SCAN+rVV10", "starting_structure": "a measured one from the Crystallography Open Database"}, "ground_state": {"method": "r²SCAN+rVV10", "program": "our DFT code", "energy_above_hull_meV_per_atom": 393, "magnetic_order": "none"}, "notes_on_the_results": {"notes": ["The basins leave out 5% of the cell, where the density is under 0.001 electrons per bohr³.", "The remaining notes are on the crystal's structure and ground state.", "Its volume ends 9% smaller than in the measured structure from which it began. The calculation leaves out thermal and zero-point expansion."]}, "run_times": {"this_property": ["Our DFT code, r²SCAN+rVV10 single point with Bader charges (64 atoms, 72 k-points): 50 s on 16 vCPUs (AMD EPYC)."]}}